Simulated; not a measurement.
{"formula": "Sr6YSc(BO3)6", "space_group": "R-3", "property": "phonon spectrum", "method": {"name": "harmonic phonons by finite displacements in r²SCAN", "program": "The DFT code for the forces and phonopy 4.13 for the interpolation, with our own scripts for the force constants and sums", "known_error": "In our tests of r²SCAN on insulators without moments, the highest optical frequency at Γ, without any longitudinal shift, was typically 1.3% from the measured one (91 crystals) and the entropy at 298 K 1.2% (62), with nine in ten within about 6 and 4%, but one soft polar mode was 30% too low."}, "notes": ["The force constants are from frozen waves at 4 distinct wavevectors, on a superlattice that is at least 15 Å across.", "The LO–TO splitting is from Born charges and ε∞ found by perturbation theory with r²SCAN.", "The optical frequencies at Γ are without the shift of the longitudinal modes.", "The sums over the modes are given whether or not the crystal survives to each temperature, and leave out anharmonicity and thermal expansion.", "An instability between the calculated wavevectors could be missed, as could a weak one to a uniform strain.", "The Debye temperature is that of a Debye spectrum with the same mean frequency, and can lie far from the usual one, which rests on the sound waves.", "The dispersion's lines are in the reciprocal axes of the conventional cell, and run from Γ up to the wave that doubles the primitive cell. A point with * is interpolated, which is least sure for the lowest branches, and can make a real mode imaginary. At ζ = 0 the longitudinal modes have their shift for that direction. Only the lowest and the highest modes are listed, and … stands for the rest.", "Wavevectors q are in the reciprocal axes of the conventional cell. After ≡ comes the shortest equivalent one.", "The remaining notes are on the crystal's structure and ground state.", "The gap in r²SCAN is typically 20 to 30% too narrow, by our tests."], "structure": {"cell": {"a": 12.253, "c": 9.268}, "sites": [["Sr", "18f", 0.0428, 0.4697, 0.3093], ["Y", "3a", 0, 0, 0], ["Sc", "3b", 0, 0, 0.5], ["B", "18f", 0.0574, 0.1968, 0.2385], ["O", "18f", 0.0022, 0.2626, 0.1901], ["O", "18f", 0.0381, 0.8739, 0.147], ["O", "18f", 0.0499, 0.1641, 0.3829]], "relaxed_in": "r²SCAN", "starting_structure": "a measured one from the Crystallography Open Database"}, "values": {"has_imaginary_modes": false, "highest_frequency_cm-1": 1360, "optical_frequencies_at_gamma_cm-1": [85, 94, 100, 100, 102, 102, 108, 114, 115, 115, 132, 132, 139, 152, 152, 154, 154, 162, 162, 164, 169, 169, 186, 186, 186, 186, 187, 199, 199, 208, 209, 209, 228, 228, 230, 233, 233, 235, 255, 261, 267, 275, 275, 283, 283, 294, 294, 329, 329, 336, 336, 340, 346, 356, 371, 371, 422, 580, 580, 582, 582, 582, 588, 597, 605, 605, 609, 614, 614, 749, 749, 755, 766, 766, 771, 931, 936, 936, 937, 937, 947, 1195, 1199, 1199, 1222, 1222, 1292, 1299, 1299, 1303, 1303, 1317, 1320], "highest_longitudinal_frequency_at_gamma_cm-1": 1355, "frequencies_at_zone_boundary_cm-1": {"q = (1/2, 0, 1/2)": [63, 74, 75, 80, 85, 89, 92, 109, 110, 115, 116, 119, 121, 127, 132, 138, 140, 141, 141, 152, 156, 161, 164, 167, 171, 178, 179, 191, 192, 194, 203, 204, 208, 210, 216, 217, 220, 230, 237, 237, 245, 253, 256, 262, 273, 278, 288, 292, 296, 308, 325, 335, 341, 341, 350, 359, 372, 383, 387, 422, 576, 578, 581, 584, 586, 588, 598, 601, 609, 612, 614, 616, 749, 753, 759, 767, 769, 770, 931, 934, 936, 937, 940, 945, 1204, 1211, 1212, 1216, 1255, 1263, 1285, 1300, 1309, 1323, 1333, 1355], "q = (0, 1/2, 1) ≡ (1/2, 1/2, 0)": [70, 74, 79, 86, 88, 88, 90, 101, 105, 113, 114, 116, 120, 126, 132, 135, 140, 142, 144, 152, 159, 159, 167, 168, 170, 173, 174, 178, 190, 199, 201, 208, 210, 217, 219, 224, 226, 228, 233, 250, 250, 251, 254, 261, 269, 272, 283, 287, 305, 312, 324, 331, 335, 340, 350, 351, 367, 375, 414, 421, 577, 578, 583, 584, 585, 592, 600, 605, 605, 606, 614, 616, 749, 751, 761, 767, 770, 774, 932, 933, 937, 938, 940, 945, 1196, 1202, 1204, 1215, 1221, 1279, 1292, 1298, 1303, 1331, 1338, 1354], "q = (0, 0, 3/2) ≡ (0, 1, 1/2)": [70, 70, 79, 79, 80, 93, 103, 103, 103, 105, 105, 121, 125, 125, 127, 127, 139, 141, 153, 153, 154, 154, 158, 166, 177, 185, 185, 187, 187, 192, 205, 205, 212, 212, 219, 227, 227, 227, 227, 238, 239, 246, 252, 272, 272, 275, 275, 306, 306, 309, 338, 338, 343, 343, 343, 345, 366, 383, 383, 430, 579, 579, 584, 584, 589, 592, 599, 599, 608, 609, 609, 619, 750, 750, 758, 771, 772, 772, 932, 932, 933, 942, 942, 943, 1208, 1208, 1211, 1211, 1228, 1244, 1294, 1294, 1315, 1338, 1338, 1348]}, "dispersion_cm-1": {"(ζ, 0, 0)": {"ζ = 0": [0, 0, 0, 85, 94, 100, 102, 102, 103, 108, 114, 115, 117, 132, 132, 139, 152, 152, 154, "…", 1299, 1303, 1303, 1317, 1320, 1355], "ζ = 3/4*": [66, 76, 80, 85, 89, 95, 98, 101, 102, 106, 110, 114, 120, 127, 131, "…", 1293, 1309, 1329, 1338, 1355], "ζ = 3/2": [69, 74, 79, 86, 88, 88, 90, 101, 105, 113, 114, 116, 120, 126, 131, "…", 1298, 1303, 1331, 1338, 1354]}, "(ζ, ζ, 0)": {"ζ = 0": [0, 0, 0, 85, 94, 100, 102, 102, 103, 108, 114, 115, 117, 132, 132, 139, 152, 152, 154, "…", 1299, 1303, 1303, 1317, 1320, 1355], "ζ = 1/3*": [53, 58, 77, 88, 91, 94, 97, 100, 104, 110, 114, 118, 119, 121, 128, "…", 1299, 1302, 1327, 1339, 1352], "ζ = 1/2": [69, 74, 79, 86, 88, 88, 90, 101, 105, 113, 114, 116, 120, 126, 131, "…", 1298, 1303, 1331, 1338, 1354]}, "(0, 0, ζ)": {"ζ = 0": [0, 0, 0, 85, 94, 100, 100, 102, 102, 108, 115, 115, 126, 132, 132, 139, 152, 152, 154, 154, 162, 162, 169, 169, "…", 1298, 1299, 1299, 1303, 1303, 1320, 1344], "ζ = 3/4*": [77, 77, 83, 86, 86, 90, 95, 95, 98, 110, 110, 114, 130, 130, 136, 138, 138, 141, 149, 154, 158, 158, "…", 1288, 1288, 1294, 1307, 1328, 1328, 1360], "ζ = 3/2": [70, 70, 79, 79, 80, 93, 103, 103, 103, 105, 105, 121, 125, 125, 127, 127, 139, 141, 153, 153, 154, 154, 158, "…", 1244, 1294, 1294, 1315, 1338, 1338, 1348]}}, "density_of_states": {"bin_width_cm-1": 100, "percent_of_modes": [7, 24, 19, 11, 2, 7, 5, 6, 0, 6, 0, 0, 8, 5]}, "mean_frequency_cm-1": 470, "mean_frequency_by_element_cm-1": {"Sr": 134, "Y": 184, "Sc": 305, "B": 901, "O": 463}, "debye_temperature_of_the_mean_frequency_K": 901, "widest_gap_cm-1": 248, "branch_groups": [{"branches": 50, "range_cm-1": [0, 312], "kinetic_energy_percent": {"O": 51, "Sr": 36}}, {"branches": 10, "range_cm-1": [324, 430], "kinetic_energy_percent": {"O": 71, "Sc": 16}}, {"branches": 12, "range_cm-1": [576, 622], "kinetic_energy_percent": {"O": 90}}, {"branches": 6, "range_cm-1": [749, 774], "kinetic_energy_percent": {"B": 77, "O": 22}}, {"branches": 6, "range_cm-1": [931, 947], "kinetic_energy_percent": {"O": 99}}, {"branches": 12, "range_cm-1": [1195, 1360], "kinetic_energy_percent": {"B": 73, "O": 27}}], "zero_point_energy_meV_per_atom": 87.4, "vibrational_free_energy_meV_per_atom": {"50 K": 87, "100 K": 86, "200 K": 76, "298 K": 60, "600 K": -23, "1000 K": -183}, "vibrational_entropy_J_per_K_mol_atoms": {"50 K": 1.3, "100 K": 5.2, "200 K": 12.8, "298 K": 19.0, "600 K": 32.6, "1000 K": 44.2}, "isochoric_heat_capacity_J_per_K_mol_atoms": {"50 K": 3.2, "100 K": 8.2, "200 K": 13.9, "298 K": 17.0, "600 K": 21.6, "1000 K": 23.5}, "isochoric_specific_heat_at_298_K_J_per_g_K": 0.536, "mean_on_site_force_constant_N_per_m": {"Sr": 112, "Y": 232, "Sc": 293, "B": 621, "O": 299}, "rms_displacement_along_one_axis_at_298_K_Å": {"Sr": 0.087, "Y": 0.073, "Sc": 0.07, "B": 0.078, "O": 0.096}, "rms_displacement_along_one_axis_at_0_K_Å": {"Sr": 0.041, "Y": 0.036, "Sc": 0.04, "B": 0.053, "O": 0.06}, "rms_displacement_by_axis_at_298_K_Å": {"Sr": {"c": 0.085, "perpendicular to c": 0.088}, "Y": {"c": 0.069, "perpendicular to c": 0.075}, "Sc": {"c": 0.066, "perpendicular to c": 0.072}, "B": {"c": 0.076, "perpendicular to c": 0.079}, "O": {"c": 0.089, "perpendicular to c": 0.099}}}, "ground_state": {"method": "r²SCAN", "program": "dft", "energy_above_hull_meV_per_atom": 0, "magnetic_order": "none"}, "notes_on_the_results": {"notes": ["The zone's boundary is listed only where a wave doubles the cell. The softest mode there has 71% of its kinetic energy on Sr and 20% on O."]}, "run_times": {"this_property": ["r²SCAN single point (32 atoms, 32 k-points): 22 s on 4 vCPUs (AMD EPYC).", "r²SCAN single point, 149 runs: from 8 s (32 atoms, 32 k-points) to 1.8 min (64 atoms, 16 k-points) on 16 vCPUs, summing to 86 min.", "r²SCAN DFPT permittivity and Born charges with their ground state (32 atoms, 3×3×3 k-mesh, further k-points of its own for the field's response): 16 s on 16 vCPUs (AMD EPYC).", "phonopy, phonon spectrum and thermal properties from given force constants (32 atoms): 8 s on 4 vCPUs (AMD EPYC).", "phonopy, phonon density of states from given force constants (32 atoms): 4 s on 4 vCPUs (AMD EPYC).", "phonopy, phonon dispersion from given force constants (32 atoms): 3 s on 4 vCPUs (AMD EPYC).", "Together these used 23 vCPU-hours."]}}